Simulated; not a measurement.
{"formula": "FePd3O6", "space_group": "Cmmm", "property": "electric field gradients and quadrupole couplings", "method": {"name": "r²SCAN+U (U = 2.5 eV on Fe)", "program": "dft", "known_error": "In our tests on 74 crystals, none a known magnet or with a U, 83 quadrupole couplings lay typically 10% from the measured ones, but small ones can be far off, and in four salts with nearly degenerate d orbitals Fe's Mössbauer splittings were mostly 1.6 to 3 times too large."}, "notes": ["The gradients are for atoms at rest. Vzz is the tensor's principal value of largest size. A coupling is the size of eQVzz/h, for the isotope's tabulated quadrupole moment Q (Stone, IAEA, INDC(NDS)-0833, 2021). A site's number counts its element's sites in the structure's order.", "The gradients are those of the magnetic state, whose order, uneven filling of the orbitals or slight distortion can give a site a gradient or an asymmetry that the structure's symmetry forbids. Where it makes a site's atoms differ, the largest is given. An NQR line leaves out the hyperfine field of that order, which would split it.", "The remaining notes are on the crystal's structure and ground state.", "In our tests on oxides, the gap in r²SCAN with a U missed measured ones by 0.5 eV on average, and was about as often too wide as too narrow.", "r²SCAN+U can choose the wrong magnetic order, or give one to a crystal that really has none."], "caution": "Some of these results are doubtful; see the notes after them.", "structure": {"cell": {"a": 7.118, "b": 9.962, "c": 3.109}, "sites": [["Fe", "2a", 0, 0, 0], ["Pd", "2b", 0.5, 0, 0], ["Pd", "4f", 0.25, 0.25, 0.5], ["O", "4j", 0, 0.1511, 0.5], ["O", "8p", 0.2094, 0.3734, 0]], "relaxed_in": "r²SCAN+U (U = 2.5 eV on Fe)", "starting_structure": "a calculated one from the Alexandria database"}, "values": {"sites": {"Fe": {"Vzz_1e21_V_per_m2": 15.2, "asymmetry": 0.51}, "Pd1": {"Vzz_1e21_V_per_m2": null}, "Pd2": {"Vzz_1e21_V_per_m2": null}, "O1": {"Vzz_1e21_V_per_m2": -12.3, "asymmetry": 0.59, "Vzz_axis": "along c", "isotope": "17O", "quadrupole_coupling_size_MHz": 7.6, "highest_NQR_line_MHz": 2.15}, "O2": {"Vzz_1e21_V_per_m2": -10.3, "asymmetry": 0.12, "Vzz_axis": "at 68° to its shortest bond (to Pd)", "isotope": "17O", "quadrupole_coupling_size_MHz": 6.4, "highest_NQR_line_MHz": 1.91}}}, "ground_state": {"method": "r²SCAN+U", "program": "dft", "energy_above_hull_meV_per_atom": 23, "magnetic_order": "antiferromagnetic"}, "notes_on_the_results": {"notes": ["In 10²¹ V/m², Vzz comes out as −4.0 (asymmetry 0.17) at Pd1 and −2.43 (asymmetry 0.69) at Pd2. That isn't given as a value, since it's what is left of large parts that cancel, on which our codes have disagreed.", "By Löwdin's projections, O1's p orbital along the axis of Vzz holds 1.86 electrons, and the two across it 1.56 each on average; O2's p orbital along the axis of Vzz holds 1.80 electrons, and the two across it 1.54 each on average. These counts move charge from anions to cations, so they compare only between sites with like neighbours, and to about 0.03 electron. In our tests such counts followed large changes of a gradient, but not always those of about 10%.", "The remaining notes are on the crystal's structure and ground state.", "The electrons with a U may settle in several states, and this is the lowest that a search found in this cell."]}, "run_times": {"this_property": ["r²SCAN+U single point with electric field gradients (20 atoms, 180 k-points, spin-polarised): 17 s on 16 vCPUs (AMD EPYC).", "r²SCAN+U single point (20 atoms, 180 k-points, spin-polarised): 21 s on 16 vCPUs (AMD EPYC).", "Together these used 10 vCPU-minutes."]}}